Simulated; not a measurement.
{"step": "SiH3Cl* → SiH3* + Cl*", "covered_by": "O*, 23 in the cell, or 17.0 a nm²", "face": "Mo₃Si(110)", "about": "Part of a network of reactions for the thermal atomic layer deposition of Mo3Si on itself. The slab was cut from the crystal at rev-vdW-DF2's lattice (a = 4.891 Å), and is 6.7 Å thick, with its lowest 44% of atoms held and Si outermost. In rev-vdW-DF2 it had the lowest surface energy of 15 endings of 5 low-index faces that aren't polar, each in its smallest cell, at chemical potentials midway between those of the film's equilibria with its two neighbouring solids. In rev-vdW-DF2's tests of this slab with Cl, CO and an adatom, a finer k-mesh than the energies' moved an energy of adsorption by up to 0.008 eV (0.5%), a wider cell (where the site was the same) by 0.005 eV (0.3%), and more held layers by 0.05 eV (3.1%), where the percentages are of those energies' mean size.", "method": "Plane-wave PAW DFT in our DFT code. rev-vdW-DF2 made the structures and vibrations, from starts that learned potentials proposed, and r²SCAN+rVV10, optB88-vdW and RPBE are single points on those structures. optB88-vdW is close kin to rev-vdW-DF2, so their agreement shows little. RPBE has no dispersion, so it binds large fragments too weakly, to the slab and to each other. A star marks what is adsorbed. Energies are electronic, with no zero-point energy unless they say so. PET-MAD ran with D3 dispersion. The slab is Mo48Si24, with its lowest 32 atoms held, in a cell of 1.35 nm² by 22.5 Å, with a dipole correction. Its k-mesh is 2×2 shifted for structures and 3×3 shifted for energies, which are extrapolated from a Gaussian smearing of 0.2 eV. Each energy had a search for lower electronic states. rev-vdW-DF2's also tested for a magnet, and the other methods have spin only where it found one. In a bond or a structure the slab's atoms are marked (s) and the layer's (l), and z is from the slab's highest atom under the layer alone. Atoms count as bonded within 1.22 times the sum of their covalent radii plus 0.1 Å, and hollows of different stacking aren't told apart. Wavenumbers are with the slab held still, so by the reduced mass the stretch of a bond to one of its atoms is too low, by up to about half where that atom is much the lighter. The layer is held still too, so the stretch of a heavy atom's bond to one of its light atoms can be several times too low. The layer's copies are spectators, and whatever the equation names is added to them. Every structure has that same count, which stay whole on the slab but are arranged anew, and its energy is taken against the layer alone, as its own search arranged it, which needn't be the lowest way. What is added can squeeze the spectators into the rest of a small cell, which can cost more than on a wide face at this coverage. Only a metal atom that is added, bare or in a complex, may bond to spectators, and not if one of its ligands is their like. Any other bond to one counts as another species, and so as another step. Whether such a layer would form, or last at a process's temperature, isn't tested here. Each reactant and product is at its lowest found, in a cell of its own with the whole layer. But SiH3Cl* was sought by landing the free molecule, so a lower form may lie behind a barrier. A path may pass through such a form, and the values still count from the given one.", "the_layer_alone_in_rev-vdW-DF2": {"copies_by_their_bonds": {"O to 2 Mo and 1 Si": 15, "O to 1 Mo and 1 Si": 3, "O to 2 Si": 2, "O to 1 Mo and 2 Si": 1, "O to 4 Mo and 1 Si": 1, "O to 3 Mo and 1 Si": 1}, "copies_under_a_slab_atom": 3, "it_rebuilds_the_face": "It moves atoms of the slab by up to about 1.2 Å."}, "search": "The learned potential PET-MAD began 36 scans and 80 guesses with the bonds half made, tried tops in 144 further arrangements of the spectators, and refined the lowest. DFT tried 1 of its lowest paths, and a lower one may exist. Moves between sites, of the spectators too, are taken to be faster than the step.", "known_errors": ["Against 15 barriers of small molecules on Ru, Rh, Ir and NiAl, derived from measurements (three are those of functionals that match molecular beams, one of them RPBE), the mean absolute error was 0.41 eV (46% of the mean size) in rev-vdW-DF2, 0.50 (55%) in r²SCAN+rVV10, 0.35 (39%) in optB88-vdW and 0.16 (18%) in RPBE. On average rev-vdW-DF2 put the 7 from the gas 0.56 eV (77%) too low, the 5 splittings on the surface 0.29 eV (31%) too low and the 3 recombinations 0.28 eV (22%) too high. In rev-vdW-DF2, 29 differences between them of over 0.2 eV (0.87 on average) were 58% off, and 86% had the right sign. So rev-vdW-DF2 missed our pass mark (0.2 eV and 25%, with differences under 50% off and 85% right in sign). RPBE met it. Trends between faces are barely tested. No measured case had a halogen, a precursor or a large ligand, or was on Mo or a silicide.", "That check is of clean faces. Among spectators only two values were checked, water's binding among O on Ru and CO's barrier to burning among O on Rh (with 0.44 of a layer, against the measured 0.5), and the mean absolute error was 0.18 eV (20% of the mean size) in rev-vdW-DF2, 0.33 (37%) in r²SCAN+rVV10, 0.18 (21%) in optB88-vdW and 0.27 (30%) in RPBE. These are too few for a pass.", "A lower arrangement may exist. A fragment that is no step's reactant has seldom had such a start.", "Of 161 random states and tops on covered faces, a search twice as long from another seed found one lower by over 0.1 eV for 29 (18%), by 1.12 eV at most, and only a higher one for 25. It found one for 1 of the 2 that had none.", "In 14 random cases with no spin in the narrower cells, VASP's r²SCAN+rVV10 gave the saddles' heights over their two ends within 0.008 eV of this program's on average (1.0% of their mean size), and 0.04 eV at worst."], "outcome": "The top is a saddle that was converged on DFT's forces, with a negative curvature along its mode. DFT relaxations from its two sides gave the structures before and after it. Those could stop at 0.05 eV/Å, so either may be a shelf and no true minimum.", "top_above_the_free_molecule_eV": {"covered": {"r²SCAN+rVV10": 0.88, "optB88-vdW": 0.83, "RPBE": 1.7, "signs": "agree"}, "clean": {"rev-vdW-DF2": -1.36, "r²SCAN+rVV10": -1.46, "optB88-vdW": -1.19, "RPBE": -0.61}}, "top_above_the_products_eV": {"covered": {"r²SCAN+rVV10": 4.31, "optB88-vdW": 4.02, "RPBE": 4.14}, "clean": {"rev-vdW-DF2": 0.13, "r²SCAN+rVV10": 0.14, "optB88-vdW": 0.11, "RPBE": 0.05}}, "rise_of_the_top_from_the_clean_face_eV": {"r²SCAN+rVV10": 2.34, "optB88-vdW": 2.02, "RPBE": 2.31, "signs": "agree"}, "rates": {"about": "By transition-state theory, at kT/h over the highest in free energy of the top and the two sides, with no tunnelling, diffusion or count of equivalent paths. Where two fragments meet, a constant is per site, and is to be multiplied by both coverages. The adsorbate's atoms vibrate harmonically on a rigid slab, with imaginary modes and those under 50 cm⁻¹ raised to that, which understates the entropy of what is loosely bound. They leave out the layer's own vibrations and the entropy of its arrangements. The reactants apart have no energy here, so no rise to them is counted.", "°C": [200, 300, 400], "backward": {"rev-vdW-DF2_zero_point_change_to_the_top_eV": 0.02, "rev-vdW-DF2_prefactor_over_the_top_at_300_°C_per_s": "8.3e+11", "log10_rate_constant_per_s": {"rev-vdW-DF2": [-29.7, -22.5, -17.4], "r²SCAN+rVV10": [-34.2, -26.1, -20.5], "optB88-vdW": [-31.1, -23.6, -18.3], "RPBE": [-32.3, -24.6, -19.2], "range": [4.5, 3.6, 3.1], "range_without_RPBE": [4.5, 3.6, 3.1]}}}, "in_rev-vdW-DF2": {"apart": {"Cl*": "Cl to 1 Si", "SiH3*": "Si to 1 Si"}, "along_the_path": {"before": {"eV_against_the_top_on_the_structures_mesh": -1.33, "parting_Si1–Cl5_Å": 2.1, "bonded": "no bond to the slab"}, "top": {"eV_against_the_top_on_the_structures_mesh": 0.0, "parting_Si1–Cl5_Å": 2.42, "bonded": "Si to 1 Si; Cl to 1 Si"}, "after": {"eV_against_the_top_on_the_structures_mesh": -0.98, "parting_Si1–Cl5_Å": 3.91, "bonded": "Si to 1 Si; Cl to 1 Si"}}, "at_the_top": {"bonds_to_the_slab_Å": {"Si1–Si(s)": [2.9], "Cl5–Si(s)": [2.18]}, "own_bonds_Å": {"Si1–H2": 1.48, "Si1–H3": 1.47, "Si1–H4": 1.49, "Si1–Cl5": 2.42}, "bader_charge_e": -0.08, "bader_charges_e": {"Si1": 2.42, "H2": -0.61, "H3": -0.6, "H4": -0.61, "Cl5": -0.68}, "work_function_eV": {"the_layer_alone": 6.68, "with_it": 6.01}, "wavenumbers_cm-1": "151i 96 116 132 172 274 298 522 751 781 824 950 2167 2209 2285", "to_the_nearest_spectators_Å": ["H3–O(l) 2.26", "H2–O(l) 2.61", "Cl5–O(l) 2.95"], "structure_Å": "Si1 0.00 0.00 1.93; H2 0.78 -1.11 1.33; H3 -0.31 1.37 1.49; H4 -0.74 -0.43 3.14; Cl5 2.17 0.86 2.59; Si(s) -1.36 -0.95 -0.45; Si(s) 2.95 0.38 0.61; O(l) -0.40 2.52 -0.45; O(l) 1.81 -3.10 0.01; O(l) 4.48 0.92 0.75"}}, "notes": ["In rev-vdW-DF2 the reactant's state has a rearranged layer and slab, which by themselves lie 1.63 eV below those against which the top is taken. The path wasn't joined to it, so no energy or rate is taken from that state.", "The two faces' tops are bound in unlike ways, so their difference includes a change of path."], "doubts": ["Some of these results are doubtful; see the notes after them."], "notes_on_the_results": {"doubts": ["Cl*, with the layer, moves an atom of the slab by about 1.81 Å, so it doesn't simply lie on the face as that was cut.", "In rev-vdW-DF2 3 of 5 starts of Cl* didn't stay as they were. The lowest of those moved an atom of the surface by 2.0 Å, 0.07 eV below the given state, which may be short-lived.", "SiH3*, with the layer, moves an atom of the slab by about 1.77 Å, so it doesn't simply lie on the face as that was cut.", "The top, with the layer, moves an atom of the slab by about 1.8 Å, so it doesn't simply lie on the face as that was cut."]}, "run_times": ["a search for a fragment's layers with the learned potential PET-MAD (104 atoms): 3,660 s on 16 vCPUs (AMD EPYC).", "anneals by molecular dynamics, and relaxations with a learned potential, and not DFT (95 atoms): 125 s on one shared H100.", "relaxations with a learned potential, and not DFT (95 atoms): 3 s on one shared H100.", "rev-vdW-DF2 relaxation of a slab in our DFT code, 5 runs (95 atoms): 105 to 709 s each on 16 vCPUs (AMD EPYC, Intel Xeon).", "rev-vdW-DF2 single point on a slab in our DFT code, with a search for lower electronic states, 5 runs (95 to 100 atoms): 50 to 1,487 s each on 16 vCPUs (AMD EPYC, Intel Xeon).", "a search for a fragment's poses with the learned potential PET-MAD (77 atoms): 253 s on 16 vCPUs (AMD EPYC).", "a search for a step's saddles with the learned potential PET-MAD, 2 runs (77 to 100 atoms): 571 to 2,924 s each on 16 vCPUs (AMD EPYC).", "a search for a fragment's poses among spectators with the learned potential PET-MAD (100 atoms): 1,604 s on 16 vCPUs (AMD EPYC).", "rev-vdW-DF2 search for a saddle and its ends in our DFT code, with the learned potential PET-MAD choosing the steps (100 atoms): 4,616 s on 16 vCPUs (Intel Xeon).", "r²SCAN+rVV10 single point on a slab in our DFT code, with a search for lower electronic states, 3 runs (95 to 100 atoms): 347 to 477 s each on 16 vCPUs (AMD EPYC, Intel Xeon).", "optB88-vdW single point on a slab in our DFT code, with a search for lower electronic states, 3 runs (95 to 100 atoms): 55 to 199 s each on 16 vCPUs (AMD EPYC, Intel Xeon).", "RPBE single point on a slab in our DFT code, with a search for lower electronic states, 3 runs (95 to 100 atoms): 59 to 83 s each on 16 vCPUs (AMD EPYC, Intel Xeon).", "rev-vdW-DF2 force constants of an adsorbate by finite differences in our DFT code (100 atoms): 1,064 s on 16 vCPUs (Intel Xeon)."]}